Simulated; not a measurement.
{"formula": "CoNiPd4", "space_group": "C2/m", "property": "magnetic moments under pressure", "method": {"name": "r²SCAN, from cells of slightly less and more volume with the shape and atoms relaxed, at 0 K", "program": "dft", "known_error": "In our tests of r²SCAN on three strongly magnetic metals, the net moment's fall with pressure was within 12% of the measured one in two of them, but three times too small in YFe₂, and in 29 crystals whose d ln m/d ln V was 1 or more, another meta-GGA found no magnetic order in half, and typically differed by a factor of two in the rest."}, "notes": ["The remaining notes are on the crystal's structure and ground state.", "r²SCAN puts the magnetic metals Cr, Fe and Co too low in energy beside many of their compounds, so one that has been made can seem unstable, most of all where that element is among its competing phases.", "r²SCAN can give a metal moments that are too large, or that the real one lacks, and can choose the wrong order."], "caution": "Some of these results are doubtful; see the notes after them.", "structure": {"cell": {"a": 13.741, "b": 2.729, "c": 4.727, "beta": 109.98}, "sites": [["Co", "2a", 0, 0, 0], ["Ni", "2d", 0, 0.5, 0.5], ["Pd", "4i", 0.1591, 0, 0.8252], ["Pd", "4i", 0.3414, 0, 0.6736]], "relaxed_in": "r²SCAN", "starting_structure": "a calculated one from the Alexandria database"}, "values": {"log_moment_slope_with_log_volume": null, "hydrostatic_bulk_modulus_GPa": null}, "ground_state": {"method": "r²SCAN", "program": "dft", "energy_above_hull_meV_per_atom": 32, "magnetic_order": "antiferromagnetic"}, "notes_on_the_results": {"notes": ["Those differ slightly, which adds to the error of any difference between the runs, and can by itself fail a check.", "Under pressure the cell's shape doesn't follow smoothly, so the numbers that follow may be far off, and don't count as results. With 2% less and more volume (steps of 0.02 in ln V), and the shape and atoms relaxed, in the same magnetic order, the pressure changes by +2.83 and −3.08 GPa, which is a bulk modulus of 148 GPa. Each 1% of volume changes a by 0.20%, b by 0.58% and c by 0.27%, and the angles too. The integral of the spin density's size, which is 0.75 μB per atom, changes by +0.27% when squeezed and by +0.89% when stretched. Those make no single slope, as where the spin state changes. The squeezed side alone gives a d ln m/d ln V of −0.13 and the stretched side 0.44, and neither counts as a result.", "Its elastic constants didn't settle whether the structure is mechanically stable, and these results are for it with its symmetry kept.", "The remaining notes are on the crystal's structure and ground state.", "Another structure of this formula, one built by analogy with a form of NiPd₄Al, in space group Cmmm, lies 29 meV per atom below the crystal."]}, "run_times": {"this_property": ["r²SCAN relaxation in a fixed cell, 5 runs (12 atoms, 504 k-points, spin-polarised, 3 steps): 67 s to 2.6 min each on 16 vCPUs, summing to 9.8 min.", "r²SCAN relaxation in a fixed cell, 4 runs (12 atoms, 504 k-points, spin-polarised): from 3.6 min (3 steps) to 7.5 min (5 steps) on 16 vCPUs (Intel Xeon), summing to 20 min.", "r²SCAN relaxation in a fixed cell, 2 runs (12 atoms, 504 k-points, spin-polarised): 15 min (4 steps) and 15 min (3 steps) on 32 vCPUs (Intel Xeon).", "Together these used 24 vCPU-hours."]}}